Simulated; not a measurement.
{"formula": "Mn6Ni16Si7", "space_group": "Fm-3m", "property": "phonon spectrum", "method": {"name": "harmonic phonons by finite displacements in r²SCAN", "program": "The DFT code for the forces and phonopy 4.13 for the interpolation, with our own scripts for the force constants and sums", "known_error": "In our tests on crystals that r²SCAN makes magnetic metals, the highest optical frequency at Γ, without any longitudinal shift, was typically 4% from the measured one and at worst 19% (12 crystals), but it gave a stable ferromagnet (hcp Co) a large imaginary mode in two programs."}, "notes": ["The force constants are from frozen waves at 4 distinct wavevectors, on a superlattice that is at least 15 Å across.", "The k-mesh stands for a supercell 38 Å across, and not the 48 or more that we aim at in a metal, to keep within our limits on one calculation's memory and time.", "Its magnetic state has less symmetry than its space group, as has any distortion that comes with it, which can split modes, and where it makes two kinds of one named point, the softer is listed.", "The electrons are smeared by 0.15 eV, which weakens any anomaly that comes from the Fermi surface.", "The sums over the modes are given whether or not the crystal survives to each temperature, and leave out anharmonicity, thermal expansion, the electrons' part and the spins' part.", "The k-points can move a metal's low modes far: in our tests a denser mesh raised one by half in one metal, and made a large imaginary one real in another.", "An instability that the Fermi surface causes between the calculated wavevectors could be missed, as could a weak one to a uniform strain.", "The Debye temperature is that of a Debye spectrum with the same mean frequency, and can lie far from the usual one, which rests on the sound waves.", "The dispersion's lines are in the reciprocal axes of the conventional cell, and run from Γ up to the wave that doubles the primitive cell. A point with * is interpolated, which is least sure for the lowest branches, and can make a real mode imaginary. The moments make some equivalent directions unlike. Each line is only one of those, and its indices don't say which.", "The remaining notes are on the crystal's structure and ground state.", "r²SCAN can give a metal moments that are too large, or that the real one lacks, and can choose the wrong order."], "caution": "The crystal's structure or ground state is in some doubt; see the notes after the results.", "structure": {"cell": {"a": 11.044}, "sites": [["Mn", "24e", 0.3007, 0, 0], ["Ni", "32f", 0.1179, 0.1179, 0.1179], ["Ni", "32f", 0.3337, 0.3337, 0.3337], ["Si", "4a", 0, 0, 0], ["Si", "24d", 0, 0.25, 0.25]], "relaxed_in": "r²SCAN", "starting_structure": "a measured one from the Crystallography Open Database"}, "values": {"has_imaginary_modes": false, "highest_frequency_cm-1": 478, "optical_frequencies_at_gamma_cm-1": [107, 109, 119, 123, 123, 128, 129, 129, 129, 135, 135, 135, 148, 148, 148, 148, 152, 153, 154, 159, 170, 171, 171, 173, 174, 174, 184, 184, 187, 189, 189, 189, 190, 191, 192, 192, 192, 197, 197, 197, 199, 199, 202, 205, 207, 207, 211, 214, 214, 214, 221, 223, 223, 258, 259, 259, 260, 278, 278, 283, 284, 284, 293, 293, 293, 293, 293, 294, 297, 333, 336, 336, 365, 368, 368, 421, 421, 424, 452, 470, 470, 470, 476, 478], "frequencies_at_zone_boundary_cm-1": {"L": [83, 85, 87, 89, 110, 117, 117, 122, 122, 125, 128, 132, 135, 140, 144, 151, 151, 152, 153, 162, 163, 163, 166, 166, 169, 170, 170, 172, 173, 173, 174, 178, 178, 179, 180, 182, 190, 193, 193, 194, 197, 199, 199, 200, 200, 201, 205, 205, 208, 216, 217, 229, 231, 232, 233, 234, 245, 251, 253, 262, 263, 269, 269, 271, 282, 283, 287, 289, 291, 295, 296, 315, 342, 346, 350, 358, 363, 366, 419, 420, 424, 460, 461, 469, 469, 476, 476], "X": [93, 96, 97, 99, 100, 113, 114, 120, 130, 131, 132, 135, 136, 137, 137, 149, 151, 153, 155, 156, 156, 157, 160, 165, 167, 168, 168, 172, 177, 177, 178, 179, 180, 180, 183, 186, 189, 191, 193, 193, 196, 197, 198, 199, 203, 203, 204, 205, 214, 215, 223, 225, 228, 229, 231, 234, 251, 254, 258, 259, 260, 262, 264, 266, 267, 282, 284, 289, 296, 297, 298, 305, 348, 353, 355, 355, 363, 363, 419, 420, 424, 461, 463, 466, 468, 475, 477]}, "dispersion_cm-1": {"(ζ, 0, 0)": {"ζ = 0": [0, 0, 0, 107, 109, 119, 123, 123, 128, 129, 129, 129, 135, 135, 135, 147, 147, 148, 148, 152, 153, 154, 159, 170, 171, 171, 173, 174, 174, 184, 185, 187, 189, 189, 189, 190, 191, 192, 192, 192, 197, 197, 197, 199, 199, 202, 205, 207, 207, 211, 214, 214, 214, 221, 223, 223, 258, 259, 259, 260, 278, 278, 283, 284, 284, 293, 293, 293, 293, 293, 294, 297, 333, 336, 336, 365, 368, 368, 421, 421, 424, 452, 470, 470, 470, 476, 478], "ζ = 1/2*": [55, 55, 90, 103, 110, 114, 118, 121, 123, 128, 130, 131, 136, 137, 144, 144, 145, 150, 153, 154, 156, 158, 162, 168, 169, 170, 172, 175, 175, 177, 179, 180, 182, 182, 187, 189, 191, 191, 193, 193, 196, 196, 198, 199, 200, 204, 205, 205, 207, 208, 211, 212, 225, 238, 241, 241, 248, 248, 256, 263, 263, 272, 277, 279, 283, 283, 284, 286, 293, 297, 297, 305, 342, 342, 345, 363, 365, 366, 420, 420, 424, 455, 467, 469, 469, 476, 478], "ζ = 1": [93, 96, 97, 99, 100, 113, 114, 120, 130, 131, 132, 135, 136, 137, 137, 149, 151, 153, 155, 156, 156, 157, 160, 165, 167, 168, 168, 172, 177, 177, 178, 179, 180, 180, 183, 186, 189, 191, 193, 193, 196, 197, 198, 199, 203, 203, 204, 205, 214, 215, 223, 225, 228, 229, 231, 234, 251, 254, 258, 259, 260, 262, 264, 266, 267, 282, 284, 289, 296, 297, 298, 305, 348, 353, 355, 355, 363, 363, 419, 420, 424, 461, 463, 466, 468, 475, 477]}, "(ζ, ζ, 0)": {"ζ = 0": [0, 0, 0, 107, 109, 119, 123, 123, 128, 129, 129, 129, 135, 135, 135, 147, 147, 148, 148, 152, 153, 154, 159, 170, 171, 171, 173, 174, 174, 184, 185, 187, 189, 189, 189, 190, 191, 192, 192, 192, 197, 197, 197, 199, 199, 202, 205, 207, 207, 211, 214, 214, 214, 221, 223, 223, 258, 259, 259, 260, 278, 278, 283, 284, 284, 293, 293, 293, 293, 293, 294, 297, 333, 336, 336, 365, 368, 368, 421, 421, 424, 452, 470, 470, 470, 476, 478], "ζ = 1/2*": [71, 75, 100, 104, 110, 111, 116, 120, 121, 125, 130, 132, 139, 139, 140, 145, 148, 150, 155, 157, 162, 163, 164, 164, 169, 169, 173, 175, 175, 176, 177, 178, 179, 179, 183, 184, 184, 191, 195, 195, 197, 198, 199, 202, 202, 205, 206, 208, 211, 213, 214, 218, 221, 237, 238, 243, 245, 248, 256, 263, 264, 264, 272, 272, 275, 284, 285, 289, 290, 296, 296, 316, 343, 346, 349, 361, 363, 365, 420, 421, 424, 458, 464, 469, 469, 475, 477], "ζ = 1": [93, 93, 96, 101, 101, 110, 110, 127, 130, 133, 133, 137, 137, 138, 138, 148, 152, 154, 154, 155, 158, 159, 163, 163, 164, 164, 164, 172, 174, 178, 178, 179, 179, 179, 186, 187, 187, 191, 195, 197, 197, 198, 198, 199, 204, 205, 208, 208, 211, 215, 219, 226, 226, 230, 230, 231, 251, 253, 254, 254, 263, 263, 263, 266, 268, 284, 286, 291, 291, 297, 297, 308, 343, 356, 356, 359, 360, 360, 420, 420, 423, 458, 468, 468, 469, 472, 475]}, "(ζ, ζ, ζ)": {"ζ = 0": [0, 0, 0, 107, 109, 119, 123, 123, 128, 129, 129, 129, 135, 135, 135, 147, 147, 148, 148, 152, 153, 154, 159, 170, 171, 171, 173, 174, 174, 184, 185, 187, 189, 189, 189, 190, 191, 192, 192, 192, 197, 197, 197, 199, 199, 202, 205, 207, 207, 211, 214, 214, 214, 221, 223, 223, 258, 259, 259, 260, 278, 278, 283, 284, 284, 293, 293, 293, 293, 293, 294, 297, 333, 336, 336, 365, 368, 368, 421, 421, 424, 452, 470, 470, 470, 476, 478], "ζ = 1/4*": [46, 46, 81, 105, 105, 118, 120, 120, 126, 126, 130, 131, 134, 134, 138, 144, 145, 155, 156, 157, 159, 160, 163, 166, 167, 168, 174, 174, 176, 177, 177, 181, 182, 183, 184, 188, 192, 194, 195, 195, 196, 198, 198, 201, 201, 201, 203, 203, 206, 211, 213, 215, 215, 236, 237, 238, 251, 252, 252, 262, 275, 277, 277, 278, 283, 283, 288, 289, 290, 294, 297, 309, 338, 341, 342, 363, 366, 367, 420, 421, 424, 455, 468, 470, 470, 476, 477], "ζ = 1/2": [83, 85, 87, 89, 110, 117, 117, 122, 122, 125, 128, 132, 135, 140, 144, 151, 151, 152, 153, 162, 163, 163, 166, 166, 169, 170, 170, 172, 173, 173, 174, 178, 178, 179, 180, 182, 190, 193, 193, 194, 197, 199, 199, 200, 200, 201, 205, 205, 208, 216, 217, 229, 231, 232, 233, 234, 245, 251, 253, 262, 263, 269, 269, 271, 282, 283, 287, 289, 291, 295, 296, 315, 342, 346, 350, 358, 363, 366, 419, 420, 424, 460, 461, 469, 469, 476, 476]}}, "density_of_states": {"bin_width_cm-1": 25, "percent_of_modes": [0, 0, 1, 3, 7, 9, 14, 17, 10, 6, 7, 8, 1, 2, 4, 0, 3, 0, 5, 2]}, "mean_frequency_cm-1": 230, "mean_frequency_by_element_cm-1": {"Mn": 159, "Ni": 212, "Si": 333}, "debye_temperature_of_the_mean_frequency_K": 442, "widest_gap_cm-1": 51, "branch_groups": [{"branches": 72, "range_cm-1": [0, 318], "kinetic_energy_percent": {"Ni": 62, "Mn": 25, "Si": 14}}, {"branches": 6, "range_cm-1": [333, 368], "kinetic_energy_percent": {"Si": 67, "Ni": 31}}, {"branches": 3, "range_cm-1": [419, 424], "kinetic_energy_percent": {"Si": 74, "Ni": 26}}, {"branches": 6, "range_cm-1": [452, 478], "kinetic_energy_percent": {"Si": 84, "Ni": 16}}], "zero_point_energy_meV_per_atom": 42.8, "vibrational_free_energy_meV_per_atom": {"50 K": 43, "100 K": 41, "200 K": 28, "298 K": 6, "600 K": -104, "1000 K": -308}, "vibrational_entropy_J_per_K_mol_atoms": {"50 K": 1.2, "100 K": 6.5, "200 K": 17.6, "298 K": 26.0, "600 K": 42.4, "1000 K": 54.9}, "isochoric_heat_capacity_J_per_K_mol_atoms": {"50 K": 3.7, "100 K": 11.9, "200 K": 19.7, "298 K": 22.2, "600 K": 24.2, "1000 K": 24.7}, "isochoric_specific_heat_at_298_K_J_per_g_K": 0.44, "mean_on_site_force_constant_N_per_m": {"Mn": 88, "Ni": 176, "Si": 202}, "rms_displacement_along_one_axis_at_298_K_Å": {"Mn": 0.084, "Ni": 0.067, "Si": 0.068}, "rms_displacement_along_one_axis_at_0_K_Å": {"Mn": 0.046, "Ni": 0.039, "Si": 0.046}}, "ground_state": {"method": "r²SCAN", "program": "dft", "energy_above_hull_meV_per_atom": 0, "magnetic_order": "antiferromagnetic"}, "notes_on_the_results": {"notes": ["The zone's boundary is listed only where a wave doubles the cell. The softest mode there has 60% of its kinetic energy on Ni, 28% on Mn and 13% on Si, and moves the atoms mostly across the wavevector.", "The forces are those of its calculated antiferromagnetic order at 0 K.", "The remaining notes are on the crystal's structure and ground state.", "In its magnetic order, a distortion shifts atoms by up to 0.05 Å, which is averaged out in the structure that is given."]}, "run_times": {"this_property": ["r²SCAN single point, 68 runs (spin-polarised): from 43 s (58 atoms, 64 k-points) to 15 min (116 atoms, 32 k-points) on 16 vCPUs, summing to 6.7 h.", "phonopy, phonon spectrum and thermal properties from given force constants (29 atoms): 4 s on 4 vCPUs (Intel Xeon).", "phonopy, phonon density of states from given force constants (29 atoms): 3 s on 4 vCPUs (Intel Xeon).", "phonopy, phonon dispersion from given force constants (29 atoms): 1 s on 4 vCPUs (Intel Xeon).", "Together these used 106 vCPU-hours."]}}